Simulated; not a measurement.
{"material": "I4/mmm ZrAl₃(001) on Fm-3m Ni(100)", "family": "joints between two conductors", "design": {"substrate": "Ni", "film": "ZrAl3", "fit": 1}, "method": "One abrupt interface between two stoichiometric slabs in vacuum, at 0 K, with the film strained to the substrate. Indices are on the axes of each space group's standard setting. Each crystal was relaxed beforehand in r²SCAN+rVV10 in VASP. The learned potential PET-MAD ranked its faces and endings, and with D3 chose the arrangement, and but for magnetic metals and some other magnets set the film's thinning and inner displacements and each slab's far face, which DFT holds as they are. r²SCAN+rVV10 in our DFT code (PAW, 480 eV, dipole correction) relaxed up to 6 Å on each side of the interface, and the same atoms of each slab alone, for up to three pairs of endings. The values are those of the pair with the highest work of separation less the cost of its two cuts, which is the potential's less what the bare slabs gain in DFT.", "check_against_measurements": {"summary": "The works were compared with published values for 30 pairs. The 6 pairs of solid elements, whose values rest on estimated surface energies, were 0.27 J/m² off (root mean square), but the 24 of a metal on a carbide, nitride or boride, mostly measured as liquid drops and then raised by 28% (the median by which the solid metals' calculated surface energies exceed their liquids' measured surface tensions), were 1.3 J/m² too high on average, and their differences hardly beat predicting none (1.15 against 1.26 J/m²). The work functions of 41 faces, nearly all of elements, were 0.31 eV off, and 0.11 eV too low on average. Works between other compounds, and the distance, are unchecked. About a fifth of the library was added after this comparison: most of its magnets, ordered alloys and semimetals, every crystal of over 24 atoms, and those with Pr, Nd or a noble gas.", "properties": {"work of separation": {"bar": "missed, with an error in a change of 1.18 J/m², against a bar of 0.45 and 1.44 for predicting no change", "least_change_taken_as_resolved": "1.45 J/m²"}, "contact potential": {"bar": "missed, with an error in a change of 0.41 eV, against a bar of 0.30 and 0.82 for predicting no change", "least_change_taken_as_resolved": "0.45 eV"}}}, "warnings": ["Nothing tests how far the two crystals would react in time, or whether this interface could be grown. Other faces, endings or oxygen contents can give very different values."], "substrate": {"formula": "Ni", "space_group": "Fm-3m", "lattice_lengths_A": [3.469, 3.469, 3.469], "face": "(100)", "cells_in_the_ending": 1, "outer_planes_before_relaxing": "Ni, Ni at 1.7 Å", "bare_work_function_eV": 5.05}, "film": {"formula": "ZrAl3", "space_group": "I4/mmm", "lattice_lengths_A": [3.994, 3.994, 17.179], "face": "(001)", "cells_in_the_ending": 1, "outer_planes_before_relaxing": "Al₂, ZrAl at 2.2 Å", "on_the_relaxed_bare_face": "each element's outermost atom lies at a depth of 0.0 Å for Al and 2.2 Å for Zr", "note": "The lattice lengths are the unstrained crystal's, and the bare levels the strained film's.", "bare_work_function_eV": 4.18}, "fit": "2 cells of ZrAl₃(001) on 5 of Ni(100), with [110] along [01-3], in 30.1 Å² and 67 atoms; the film is strained by −2.9% and −2.9% in the plane and +1.8% along its normal", "values": {"work_of_separation_J_per_m2": 4.83, "shortest_distance_across_A": 2.32, "contact_potential_eV": -0.87}, "standard_errors": {}, "definitions": {"work_of_separation_J_per_m2": "The energy to part the interface into two relaxed slabs, with the film still strained.", "shortest_distance_across_A": "The shortest distance between an atom of the substrate and one of the film.", "contact_potential_eV": "The film's work function less the substrate's, on the bare faces that join."}, "search": ["the learned potential PET-MAD, with D3's dispersion, relaxed 32 placings of 2 pairs of endings, and has a work of separation of 5.39 J/m² for this one", "ZrAl₃ ends, before relaxing and in one cell of its face, in Al₂, ZrAl at 2.2 Å", "in the search, ferromagnetic Ni kept its bulk's structure throughout"], "other_endings": ["in the same DFT with ZrAl₃ ending in ZrAl, Al₂ at 2.2 Å, which ranks 0.55 J/m² behind: contact potential −0.78 eV and work of separation 4.25 J/m², with a bare work function of 4.28 eV for ZrAl₃ and Al–Ni nearest across (its joined cell's furthest atom, of Al, moved 0.55 Å)"], "bonding": "shortest distance across 2.32 Å (Al–Ni, the film's atom first); contacts within 1.17 times their covalent radii and 0.7 Å of both atoms' shortest: Al–Ni 53.2 per nm² at 2.32–2.81 Å", "structure": {"cell_A": [[2.453, 4.906, 0.0], [-4.906, 2.453, 0.0], [0.0, 0.0, 40.96]], "symbols": "Ni Ni Ni Ni Ni Ni Ni Ni Ni Ni Ni Ni Ni Ni Ni Ni Ni Ni Ni Ni Ni Ni Ni Ni Ni Ni Ni Ni Ni Ni Ni Ni Ni Ni Ni Al Zr Al Al Zr Al Al Al Al Zr Al Al Zr Al Al Al Al Zr Al Al Zr Al Al Al Al Zr Al Al Zr Al Al Al", "substrate_atoms": 35, "positions_from_the_learned_potential_A": [[-2.45, 2.45, 6.82], [-1.23, 3.68, 8.55], [-2.45, 2.45, 10.29], [-1.23, 3.68, 12.02], [-2.45, 2.45, 13.75], [-1.23, 3.68, 15.49], [-2.45, 2.45, 17.22], [-2.45, 4.91, 6.82], [-1.23, 6.13, 8.55], [-2.45, 4.91, 10.29], [-1.23, 6.13, 12.02], [-2.45, 4.91, 13.75], [-1.23, 6.13, 15.49], [-2.45, 4.91, 17.22], [0.0, 0.0, 6.82], [-3.68, 3.68, 8.55], [0.0, 0.0, 10.29], [-3.68, 3.68, 12.02], [0.0, 0.0, 13.75], [-3.68, 3.68, 15.49], [0.0, 0.0, 17.22], [0.0, 2.45, 6.82], [1.23, 3.68, 8.55], [0.0, 2.45, 10.29], [1.23, 3.68, 12.02], [0.0, 2.45, 13.75], [1.23, 3.68, 15.49], [0.0, 2.45, 17.22], [0.0, 4.91, 6.82], [-1.23, 1.23, 8.55], [0.0, 4.91, 10.29], [-1.23, 1.23, 12.02], [0.0, 4.91, 13.75], [-1.23, 1.23, 15.49], [0.0, 4.91, 17.22], [-2.45, 4.91, 34.14], [-0.0, 3.68, 34.03], [-0.61, 5.52, 32.04], [-1.84, 3.06, 32.04], [0.0, 3.68, 29.99], [-2.45, 4.9, 29.84], [-0.61, 5.51, 27.71], [-1.84, 3.06, 27.71], [-0.0, 3.67, 25.51], [-2.45, 4.9, 25.44], [-1.86, 3.05, 23.35], [-0.61, 5.5, 23.35], [-2.46, 4.9, 21.24], [-0.01, 3.67, 21.37], [-1.32, 3.35, 18.97], [-0.9, 6.03, 18.97], [-1.23, 1.23, 34.14], [-3.68, 2.45, 34.03], [0.61, 1.84, 32.04], [1.84, 4.29, 32.04], [-3.68, 2.45, 29.99], [-1.23, 1.22, 29.84], [0.61, 1.84, 27.71], [1.84, 4.29, 27.71], [-3.68, 2.45, 25.51], [-1.23, 1.22, 25.44], [1.85, 4.29, 23.35], [0.6, 1.85, 23.35], [-1.23, 1.22, 21.23], [-3.68, 2.45, 21.37], [1.32, 4.0, 18.97], [-4.01, 3.77, 18.97]], "relaxed_positions_A": [[-2.45, 2.45, 6.82], [-1.23, 3.68, 8.55], [-2.45, 2.45, 10.29], [-1.23, 3.68, 12.02], [-2.46, 2.45, 13.75], [-1.26, 3.69, 15.47], [-2.49, 2.44, 17.16], [-2.45, 4.91, 6.82], [-1.23, 6.13, 8.55], [-2.45, 4.91, 10.29], [-1.23, 6.13, 12.02], [-2.45, 4.91, 13.73], [-1.24, 6.1, 15.47], [-2.45, 4.91, 17.48], [0.0, 0.0, 6.82], [-3.68, 3.68, 8.55], [0.0, 0.0, 10.29], [-3.68, 3.68, 12.02], [0.01, 0.0, 13.75], [-3.67, 3.71, 15.47], [0.04, 0.02, 17.16], [0.0, 2.45, 6.82], [1.23, 3.68, 8.55], [0.0, 2.45, 10.29], [1.23, 3.68, 12.02], [-0.0, 2.46, 13.75], [1.26, 3.67, 15.47], [-0.02, 2.49, 17.16], [0.0, 4.91, 6.82], [-1.23, 1.23, 8.55], [0.0, 4.91, 10.29], [-1.23, 1.23, 12.02], [0.0, 4.9, 13.75], [-1.23, 1.23, 15.47], [0.02, 4.87, 17.16], [-2.45, 4.91, 34.16], [-0.0, 3.68, 34.04], [-0.61, 5.52, 32.05], [-1.84, 3.07, 32.05], [0.0, 3.68, 30.0], [-2.45, 4.91, 29.85], [-0.61, 5.52, 27.72], [-1.84, 3.07, 27.72], [-0.0, 3.68, 25.52], [-2.45, 4.9, 25.45], [-1.86, 3.06, 23.36], [-0.61, 5.5, 23.36], [-2.45, 4.91, 21.25], [-0.0, 3.68, 21.34], [-1.36, 3.26, 19.01], [-0.81, 6.0, 19.01], [-1.23, 1.23, 34.16], [-3.68, 2.45, 34.04], [0.62, 1.84, 32.05], [1.84, 4.29, 32.05], [-3.68, 2.45, 30.0], [-1.23, 1.23, 29.85], [0.61, 1.84, 27.72], [1.84, 4.29, 27.72], [-3.68, 2.45, 25.52], [-1.23, 1.23, 25.45], [1.85, 4.3, 23.36], [0.61, 1.85, 23.36], [-1.23, 1.23, 21.24], [-3.68, 2.45, 21.34], [1.36, 4.09, 19.01], [-4.09, 3.82, 19.01]], "largest_force_eV_per_A": 0.038}, "run_times": ["structure search with the learned potential PET-MAD and D3 (67 atoms): 92 s on 16 vCPUs (Intel Xeon).", "r²SCAN+rVV10 relaxation of a slab in our DFT code, 5 runs (32 to 67 atoms): 52 to 503 s each on 16 vCPUs (AMD EPYC, Intel Xeon).", "r²SCAN+rVV10 single point of a slab in our DFT code, 5 runs (32 to 67 atoms): 20 to 571 s each on 16 vCPUs (AMD EPYC, Intel Xeon)."]}